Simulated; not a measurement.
{"formula": "SrIr2GaSi", "space_group": "P4/nmm", "property": "surface energy and work function", "of": {"face": "(1 0 0)", "termination": "SrIr2GaSi, with SrIr2GaSi at 2.10 Å beneath it as cut"}, "method": {"name": "r²SCAN on a slab", "program": "dft", "known_error": "In our r²SCAN tests, work functions were 0.2 eV too low on average and up to 0.7 (37 faces of 16 crystals), and five elements' mean surface energies within 21% of measurement; compounds' are untested."}, "notes": ["The surface stress is rough: in our test on one face of a metal, it went from 0.8 to 1.9 N/m with the mesh and the thickness.", "The cut breaks 14.0 Sr–Ir (3.17 to 3.31 Å), 9.3 Sr–Si (3.26 Å), 4.7 Ga–Ga (2.97 Å), 4.7 Ir–Ga (2.56 Å), 4.7 Ir–Ir (2.97 Å), 4.7 Ir–Si (2.43 Å) and 4.7 Sr–Ga (3.31 Å) bonds per nm², for the two new faces together.", "The slab is bare and stoichiometric. A learned potential (PET-OMat) chose its cut and starting positions, from which r²SCAN relaxed it. A reconstruction may have been missed, and no other thickness was tried.", "The values leave out spin–orbit coupling."], "values": {"surface_energy_J_per_m2": 1.37, "work_function_eV": 3.75, "tensile_surface_stress_averaged_over_directions_N_per_m": 1.9, "outer_atoms_move_out_from_slab_middle_A": {"Sr": 0.14, "Ir": {"least": -0.27, "greatest": 0.06}, "Ga": 0.06, "Si": 0.01}}, "structure": {"origin_choice": 2, "cell": {"a": 4.204, "c": 10.223}, "sites": [["Sr", "2c", 0.25, 0.25, 0.2497], ["Ir", "2a", 0.75, 0.25, 0], ["Ir", "2c", 0.25, 0.25, 0.6422], ["Ga", "2b", 0.75, 0.25, 0.5], ["Si", "2c", 0.25, 0.25, 0.8804]], "relaxed_in": "r²SCAN", "starting_structure": "a calculated one from the Open Quantum Materials Database", "slab": {"atoms": 30, "thickness_A": 12.6, "surface_cell": {"a": 4.2, "b": 10.22, "gamma": 90.0}}}, "ground_state": {"method": "r²SCAN", "program": "dft", "energy_above_hull_meV_per_atom": 4, "magnetic_order": "none"}, "run_times": {"this_property": ["The learned potential PET-OMat, first guess at the structure, which DFT may not use (10 atoms): 11 s on 4 vCPUs (Intel Xeon).", "The learned potential PET-OMat, screening and relaxations of candidate slabs, 3 runs (at most 112 atoms): from 34 s (1 face) to 4.4 min (13 faces) on 16 vCPUs, summing to 5.8 min.", "r²SCAN relaxation in a fixed cell (40 atoms, 28 k-points, cell with vacuum, 5 steps): 49 s on 16 vCPUs (AMD EPYC).", "r²SCAN single point (40 atoms, 50 k-points, cell with vacuum): 4 s on one H100 GPU.", "r²SCAN single point, 4 runs: from 17 s (10 atoms, 1,183 k-points) to 2.1 min (10 atoms, 1,300 k-points) on 4 vCPUs, summing to 4.3 min.", "r²SCAN relaxation in a fixed cell, 3 runs (cell with vacuum): from 18 s (20 atoms, 81 k-points, 4 steps) to 53 s (40 atoms, 49 k-points, 6 steps) on 16 vCPUs (AMD EPYC), summing to 1.8 min.", "r²SCAN single point, 3 runs (cell with vacuum): from 38 s (30 atoms, 78 k-points) to 45 s (40 atoms, 100 k-points) on 16 vCPUs, summing to 2.1 min.", "Together these used 3.1 vCPU-hours and 4 s of an H100.", "These runs were for 4 cuts of its faces together."]}}